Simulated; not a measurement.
{"series": "Exchange of I in InI3 with a co-reactant, in the gas", "what_changes": "the co-reactant", "about": "These values are gathered from the members' own records, and the series may have further members that aren't given here. A pair of members is compared in the methods that have both. The methods disagree on it if two put it in opposite orders, each by more than any stated margin, and it's otherwise too close to tell if one is within that margin. Signs are counted likewise. A percentage is null where the mean size is within the margin. Agreement between methods doesn't show that they're right.", "quantities": [{"quantity": "the reaction's enthalpy at 298 K, in kJ/mol", "methods_and_checks": ["Single points, in Gaussian bases, on PBE0-D3(BJ) structures, with shared vibrational and spin–orbit terms. CCSD(T) is in a triple-zeta basis, with MP2's correction to quadruple zeta. A member may never have been made. The check that follows covers only the members that are marked as within it. On 30 measured exchange enthalpies (nearly all the mean, per ligand, of replacing all of a centre's halides, methyls or hydrides with HF or water), ωB97M-V is off by a mean of 5 kJ/mol (11%), and passes the marks that were set beforehand."], "members": [{"member": "HF, which leaves F on the centre and gives H–I", "ωB97M-V": 79.5, "PBE0-D3(BJ)": 90.4, "r²SCAN-D4": 76.0, "ωB97M(2)": 84.5, "CCSD(T)": 88.7}, {"member": "NH3, which leaves NH2 on the centre and gives H–I", "ωB97M-V": 122.0, "PBE0-D3(BJ)": 129.3, "r²SCAN-D4": 124.4, "ωB97M(2)": 125.1, "CCSD(T)": 122.5}, {"member": "H2O, which leaves OH on the centre and gives H–I", "ωB97M-V": 109.6, "PBE0-D3(BJ)": 118.3, "r²SCAN-D4": 107.1, "ωB97M(2)": 111.6, "CCSD(T)": 112.1}, {"member": "H2S, which leaves SH on the centre and gives H–I", "ωB97M-V": 50.1, "PBE0-D3(BJ)": 51.1, "r²SCAN-D4": 49.7, "ωB97M(2)": 53.6, "CCSD(T)": 51.6}], "agreement": {"margin": 4.0, "all methods": {"on_each_member's_sign": {"agree": 4, "disagree": 0}, "on_each_pair's_order": {"agree": 6, "disagree": 0}}, "PBE0-D3(BJ) against ωB97M-V": {"on_each_member's_sign": {"agree": 4, "disagree": 0}, "on_each_pair's_order": {"agree": 6, "disagree": 0}, "mean_difference": 6.98, "mean_absolute_difference_as_percent_of_the_mean_size": 7.7, "mean_absolute_difference_in_changes_between_members_as_percent_of_their_mean_size": 12.7}, "r²SCAN-D4 against ωB97M-V": {"on_each_member's_sign": {"agree": 4, "disagree": 0}, "on_each_pair's_order": {"agree": 6, "disagree": 0}, "mean_difference": -1.0, "mean_absolute_difference_as_percent_of_the_mean_size": 2.4, "mean_absolute_difference_in_changes_between_members_as_percent_of_their_mean_size": 8.1}, "ωB97M(2) against ωB97M-V": {"on_each_member's_sign": {"agree": 4, "disagree": 0}, "on_each_pair's_order": {"agree": 6, "disagree": 0}, "mean_difference": 3.4, "mean_absolute_difference_as_percent_of_the_mean_size": 3.8, "mean_absolute_difference_in_changes_between_members_as_percent_of_their_mean_size": 3.8}, "CCSD(T) against ωB97M-V": {"on_each_member's_sign": {"agree": 4, "disagree": 0}, "on_each_pair's_order": {"agree": 6, "disagree": 0}, "mean_difference": 3.43, "mean_absolute_difference_as_percent_of_the_mean_size": 3.8, "mean_absolute_difference_in_changes_between_members_as_percent_of_their_mean_size": 11.0}}}, {"quantity": "the saddle point's enthalpy over the separate reactants at 298 K, in kJ/mol", "methods_and_checks": ["Single points, in Gaussian bases, on PBE0-D3(BJ) structures, with shared vibrational and spin–orbit terms. CCSD(T) is in a triple-zeta basis, with MP2's correction to quadruple zeta. A member may never have been made. The check that follows covers only the members that are marked as within it. A check on 9 measured activation energies (of β-hydride elimination from alkyls of B, Al and Ga, and of the decay of SiH4, Si2H6 and GeH4) missed its marks, as only 5 gave a saddle in PBE0. With ωB97M-V added for such saddles, 9 of the same cases give one, and ωB97M-V is off by a mean of 10 kJ/mol (6.3%), and most on Si2H6, whose saddle lies under its products. Its changes between like molecules are 83% off, and too few are clear for a verdict. Any complex of the two reactants isn't calculated here. Where a Lewis acid meets a base such as NH3 or H2O, the barrier from their complex can be higher by 100 kJ/mol or more."], "members": [{"member": "HF, which leaves F on the centre and gives H–I", "note": "PBE0-D3(BJ) gave no saddle here that could be followed down to both sides, so for this barrier the structures and vibrations of the saddle and the reactants are ωB97M-V's. In enthalpy the saddle lies below the separate products, so parting those takes more than this barrier.", "ωB97M-V": 44.7, "PBE0-D3(BJ)": 47.2, "r²SCAN-D4": 30.1, "ωB97M(2)": 48.5, "CCSD(T)": 52.8}, {"member": "H2O, which leaves OH on the centre and gives H–I", "note": "PBE0-D3(BJ) gave no saddle here that could be followed down to both sides, so for this barrier the structures and vibrations of the saddle and the reactants are ωB97M-V's. In enthalpy the saddle lies below the separate products, so parting those takes more than this barrier.", "ωB97M-V": 79.6, "PBE0-D3(BJ)": 83.1, "r²SCAN-D4": 71.8, "ωB97M(2)": 81.5, "CCSD(T)": 81.9}, {"member": "H2S, which leaves SH on the centre and gives H–I", "note": "In enthalpy the saddle lies below the separate products, so parting those takes more than this barrier.", "ωB97M-V": 35.1, "PBE0-D3(BJ)": 23.7, "r²SCAN-D4": 23.2, "ωB97M(2)": 38.0, "CCSD(T)": 35.3}], "agreement": {"margin": 4.0, "all methods": {"on_each_member's_sign": {"agree": 3, "disagree": 0}, "on_each_pair's_order": {"agree": 3, "disagree": 0}}, "PBE0-D3(BJ) against ωB97M-V": {"on_each_member's_sign": {"agree": 3, "disagree": 0}, "on_each_pair's_order": {"agree": 3, "disagree": 0}, "mean_difference": -1.8, "mean_absolute_difference_as_percent_of_the_mean_size": 10.9, "mean_absolute_difference_in_changes_between_members_as_percent_of_their_mean_size": 33.5}, "r²SCAN-D4 against ωB97M-V": {"on_each_member's_sign": {"agree": 3, "disagree": 0}, "on_each_pair's_order": {"agree": 3, "disagree": 0}, "mean_difference": -11.4, "mean_absolute_difference_as_percent_of_the_mean_size": 21.5, "mean_absolute_difference_in_changes_between_members_as_percent_of_their_mean_size": 15.3}, "ωB97M(2) against ωB97M-V": {"on_each_member's_sign": {"agree": 3, "disagree": 0}, "on_each_pair's_order": {"agree": 3, "disagree": 0}, "mean_difference": 2.87, "mean_absolute_difference_as_percent_of_the_mean_size": 5.4, "mean_absolute_difference_in_changes_between_members_as_percent_of_their_mean_size": 4.3}, "CCSD(T) against ωB97M-V": {"on_each_member's_sign": {"agree": 3, "disagree": 0}, "on_each_pair's_order": {"agree": 3, "disagree": 0}, "mean_difference": 3.53, "mean_absolute_difference_as_percent_of_the_mean_size": 6.6, "mean_absolute_difference_in_changes_between_members_as_percent_of_their_mean_size": 17.8}}}]}